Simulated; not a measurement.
{"formula": "CrSbS2", "space_group": "Pc", "property": "electric field gradients and quadrupole couplings", "method": {"name": "r²SCAN+rVV10", "program": "dft", "known_error": "In our tests on 74 crystals, none a known magnet or with a U, 83 quadrupole couplings lay typically 10% from the measured ones, but small ones can be far off, and in four salts with nearly degenerate d orbitals Fe's Mössbauer splittings were mostly 1.6 to 3 times too large."}, "notes": ["The gradients are for atoms at rest. Vzz is the tensor's principal value of largest size. A coupling is the size of eQVzz/h, for the isotope's tabulated quadrupole moment Q (Stone, IAEA, INDC(NDS)-0833, 2021). A site's number counts its element's sites in the structure's order.", "Spin–orbit coupling is left out, which can move the gradients at and beside Sb. In our tests it moved some heavy elements' by next to nothing, and Bi's in Bi₂Se₃ by over half.", "The gradients are those of the magnetic state, whose order, uneven filling of the orbitals or slight distortion can give a site a gradient or an asymmetry that the structure's symmetry forbids. Where it makes a site's atoms differ, the largest is given. An NQR line leaves out the hyperfine field of that order, which would split it.", "The remaining notes are on the crystal's structure and ground state.", "Without a U, r²SCAN+rVV10 can turn an insulating sulfide or selenide with moments into a metal, as r²SCAN did GaV₄S₈ in our tests, though most such metals had no gap in HSE06 either.", "r²SCAN+rVV10 can give a metal moments that are too large, or that the real one lacks, and can choose the wrong order."], "caution": "Some of these results are doubtful; see the notes after them.", "values": {"sites": {"Cr": {"Vzz_1e21_V_per_m2": -0.77, "asymmetry": 0.55, "isotope": "53Cr", "quadrupole_coupling_size_MHz": 2.8, "highest_NQR_line_MHz": 1.47}, "Sb": {"Vzz_1e21_V_per_m2": 34.3, "asymmetry": 0.11, "Vzz_axis": "towards a neighbouring S", "isotope": "121Sb", "quadrupole_coupling_size_MHz": 450, "highest_NQR_line_MHz": 135}, "S1": {"Vzz_1e21_V_per_m2": 6.92, "asymmetry": 0.15, "isotope": "33S", "quadrupole_coupling_size_MHz": 11.6, "highest_NQR_line_MHz": 5.83}, "S2": {"Vzz_1e21_V_per_m2": 2.9, "asymmetry": 0.36, "isotope": "33S", "quadrupole_coupling_size_MHz": 4.87, "highest_NQR_line_MHz": 2.49}}}, "structure": {"cell": {"a": 7.951, "b": 3.349, "c": 6.096, "beta": 96.03}, "sites": [["Cr", "2a", 0, 0.2409, 0], ["Sb", "2a", 0.4933, 0.4337, 0.7449], ["S", "2a", 0.1681, 0.2677, 0.6961], ["S", "2a", 0.8335, 0.267, 0.3037]], "relaxed_in": "r²SCAN+rVV10", "starting_structure": "a calculated one from the Alexandria database"}, "ground_state": {"method": "r²SCAN+rVV10", "program": "dft", "energy_above_hull_meV_per_atom": 40, "magnetic_order": "antiferromagnetic"}, "notes_on_the_results": {"notes": ["At Sb, a coarser mesh of k-points changes the gradient by 5%.", "Among the atoms of Sb, Vzz lies along 2 different directions.", "By Löwdin's projections, Sb's p orbital along the axis of Vzz holds 0.72 electrons, and the two across it 1.06 each on average. These counts move charge from anions to cations, so they compare only between sites with like neighbours, and to about 0.03 electron. In our tests such counts followed large changes of a gradient, but not always those of about 10%.", "At Cr, S1 and S2, a coarser mesh of k-points may change the gradient by up to a quarter, or by 0.04 × 10²¹ V/m² where it is small.", "The remaining notes are on the crystal's structure and ground state.", "The crystal's relaxation began in space group P3m1 with 4 atoms in the primitive cell, and didn't keep that symmetry.", "The pattern of the opposed spins is in doubt, since the order that was lowest in rougher runs seems to lack a change of structure by which the ground state gained.", "Against the structure on which the magnetic orders were first compared, the lowest one's relaxation strains the crystal by up to 6.3% and shifts atoms by up to 2.40 Å."]}, "run_times": {"this_property": ["r²SCAN+rVV10 single point with electric field gradients, 2 runs (16 atoms, spin-polarised): 54 s (576 k-points) and 74 s (320 k-points) on 16 vCPUs.", "r²SCAN+rVV10 single point (16 atoms, 1,000 k-points, spin-polarised): 94 s on 16 vCPUs (AMD EPYC).", "Together these used 59 vCPU-minutes."]}}